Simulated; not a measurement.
{"formula": "BaWS4", "space_group": "I4_1/a", "property": "band gap under pressure", "method": {"name": "r²SCAN+rVV10, from cells of slightly less and more volume with the shape and atoms relaxed, at 0 K", "program": "dft", "known_error": "In our tests of r²SCAN on nine mostly stiff crystals without moments, the gap's dE/d ln V was on average 1.0 eV from the measured one and its dE/dP 7 meV per GPa, though a soft crystal's error per GPa can be many times that."}, "notes": ["The slopes leave out spin–orbit coupling, which can change them.", "The remaining notes are on the crystal's structure and ground state.", "The gap in r²SCAN+rVV10 is typically 20 to 30% too narrow, by our tests."], "caution": "Some of these results are doubtful; see the notes after them.", "structure": {"origin_choice": 2, "cell": {"a": 6.47, "c": 16.149}, "sites": [["Ba", "4a", 0, 0.25, 0.125], ["W", "4b", 0, 0.25, 0.625], ["S", "16f", 0.1123, 0.0042, 0.2975]], "relaxed_in": "r²SCAN+rVV10", "starting_structure": "a calculated one from the Open Quantum Materials Database"}, "values": {"gap_slope_with_pressure_meV_per_GPa": null, "gap_slope_with_log_volume_eV": null, "least_direct_gap_slope_with_log_volume_eV": 1.65, "hydrostatic_bulk_modulus_GPa": 36.0}, "ground_state": {"method": "r²SCAN+rVV10", "program": "dft", "energy_above_hull_meV_per_atom": 102, "band_gap_eV": 1.73, "band_gap_with_spin_orbit_eV": 1.73, "magnetic_order": "none"}, "notes_on_the_results": {"notes": ["With 2% less and more volume (steps of 0.02 in ln V), and the shape and atoms relaxed, the pressure changes by +0.76 and −0.68 GPa, which is a bulk modulus of 36.0 GPa. Each 1% of volume changes a by 0.31% and c by 0.37%.", "The r²SCAN+rVV10 gap changes by −33 meV when squeezed and by +18 meV when stretched. Those make no single slope. The squeezed side alone gives a dE/d ln V of 1.66 eV and the stretched side 0.90, and neither counts as a result.", "The least direct gap changes by −35 meV when squeezed and by +31 meV when stretched, so its dE/d ln V is 1.65 eV and its dE/dP is −45.7 meV per GPa.", "Its elastic constants didn't settle whether the structure is mechanically stable, and these results are for it with its symmetry kept."]}, "run_times": {"this_property": ["r²SCAN+rVV10 relaxation in a fixed cell, 5 runs (12 atoms, 128 k-points): from 7 s to 16 s (both of those: 4 steps) on 16 vCPUs, summing to 51 s.", "r²SCAN+rVV10 single point with band energies, 3 runs (12 atoms, 32 k-points, bands at 40 k-points): 4 to 8 s each on 16 vCPUs (Intel Xeon), summing to 17 s.", "Together these used 18 vCPU-minutes."]}}